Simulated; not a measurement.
{"formula": "SrCoIn4", "space_group": "Cmcm", "property": "magnetic ground state among collinear orders", "method": {"name": "r²SCAN", "program": "dft", "known_error": "On metals of V to Ni other than oxides and halides in our tests, it told rightly whether a magnet has a net moment or is an antiferromagnet in 82 of 96, made strong magnets' net moments 14% too large on average, and gave moments to 13 of 22 that have no magnetic order. Its competing phases and elements may have used any of our builds. Put on one zero, their energies agreed within 0.13 meV per atom in nine of ten, but about one magnetic run in fifty ended in another state."}, "notes": ["The moments are spins alone, and a site's is that within a sphere whose radius is about 0.4 of its atom's shortest bond.", "r²SCAN puts the magnetic metals Cr, Fe and Co too low in energy beside many of their compounds, so one that has been made can seem unstable, most of all where that element is among its competing phases.", "Plain r²SCAN's moments in the antiferromagnetic metals that we tested were about right where the measured ones are large, but 1 to 2 μB too high where those are about 2 μB or less. Plain r²SCAN also gives moments, small or large, to many metals that have no magnetic order."], "caution": "Some of these results are doubtful; see the notes after them.", "values": {"magnetic_order": "antiferromagnetic", "kind_of_order_is_decided_in_this_method": true, "net_moment_μB_per_formula_unit": 0.0, "site_moments_μB": {"Co": [1.48, -1.48]}, "list_of_orders": [{"order": "spins opposed in all of the Co–Co pairs at 4.43 Å, none at 7.43 Å and none at 8.62 Å", "energy_meV_per_magnetic_atom": -22}, {"order": "the ground state's order (spins opposed in half of the Co–Co pairs at 4.43 Å, none at 7.43 Å and none at 8.62 Å)", "energy_meV_per_magnetic_atom": -12.5}, {"order": "spins opposed in half of the Co–Co pairs at 4.43 Å, all at 7.43 Å and half at 8.62 Å", "energy_meV_per_magnetic_atom": -8.5}, {"order": "spins opposed in half of the Co–Co pairs at 4.43 Å, none at 7.43 Å and all at 8.62 Å", "energy_meV_per_magnetic_atom": -1.3}, {"order": "parallel spins", "energy_meV_per_magnetic_atom": 0}]}, "structure": {"cell": {"a": 4.492, "b": 17.289, "c": 7.426}, "sites": [["Sr", "4c", 0, 0.3773, 0.25], ["Co", "4c", 0, 0.7249, 0.25], ["In", "4a", 0, 0, 0], ["In", "4c", 0, 0.5745, 0.25], ["In", "8f", 0, 0.1896, 0.0521]], "relaxed_in": "r²SCAN", "starting_structure": "a calculated one from the Alexandria database"}, "ground_state": {"method": "r²SCAN", "program": "dft", "energy_above_hull_meV_per_atom": 91}, "notes_on_the_results": {"notes": ["By their coarse meshes of k-points, the list's energies can be several meV off.", "Another structure of this formula, one built by analogy with a form of SrIrIn₄, in space group Pmma, lies 10 meV per atom below the crystal.", "Spins are opposed in half of the Co–Co pairs at 4.43 Å and in all at 4.49 Å. The spins form (110) layers 2.0 to 2.4 Å apart, two up and two down.", "This is the lowest state found from 16 collinear starts. The list's distances and energies, per Co, are from rougher runs with fewer k-points, on one structure close to the final one. With the two compared states relaxed and with the full k-points, this state lies 53 meV per Co below parallel spins. The order that is lowest in the list ends 38 meV per Co above this one. The list leaves out further states, from +1.4 up.", "By our own fit to the orders' energies, the couplings compete. So a non-collinear order, which this search leaves out, may be lower.", "In its magnetic order, a distortion strains the crystal by up to 0.2% and shifts atoms by up to 0.02 Å, which is averaged out in the structure that is given."]}}